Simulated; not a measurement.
{"formula": "Ta4V3", "space_group": "P6/mmm", "property": "relaxed structure and formation energy", "method": {"name": "r²SCAN", "program": "dft", "known_error": "On alloys and other crystals with few anions or none in our tests, it missed measured formation enthalpies by 0.05 eV per atom and volumes by 1.5% on average. Its competing phases and elements may have used any of our builds. Put on one zero, their energies agreed within 0.13 meV per atom in nine of ten, but about one magnetic run in fifty ended in another state."}, "notes": ["A learned potential took the relaxation's first steps, and DFT finished it. No distortion of lower symmetry was looked for, except any that an order of spins or orbitals brings, so the crystal may be unstable against one.", "The values with spin–orbit coupling rest on a further run, with no atom moved. All the others leave it out.", "The hull is built from a list of measured and predicted phases of these elements, in the same method. Most of those were relaxed by a learned potential and then loosely by DFT, which in a few left the potential's cell as it was.", "In our tests the cohesive energies of 22 transition metals missed by 0.4 eV per atom on average, and a compound carries its elements' errors in proportion.", "The states at the Fermi level are averaged over about 0.1 eV.", "A label such as Ta1 counts that element's sites, in the structure's order.", "The formation energy is relative to bcc Ta and bcc V.", "Our list of phases has no other structure of this formula, so none was compared."], "structure": {"cell": {"a": 4.967, "c": 5.294}, "sites": [["Ta", "2c", "1/3", "2/3", 0], ["Ta", "2e", 0, 0, 0.243], ["V", "3g", 0.5, 0, 0.5]], "relaxed_in": "r²SCAN", "before_relaxation": {"source": "a calculated one, made by putting other elements into a structure from the Materials Project or the Crystallography Open Database and relaxing it with the learned potential PET-OMat", "space_group": "P6/mmm", "cell": {"a": 4.978, "c": 5.323}, "sites": [["Ta", "2c", "1/3", "2/3", 0], ["Ta", "2e", 0, 0, 0.2421], ["V", "3g", 0.5, 0, 0.5]]}}, "values": {"formation_energy_eV_per_atom": -0.043, "energy_above_hull_meV_per_atom": 48, "cohesive_energy_eV_per_atom": 6.59, "band_gap_eV": 0.0, "states_at_fermi_level_per_eV_per_atom": 1.01, "unenhanced_sommerfeld_coefficient_mJ_per_K2_per_mol_of_atoms": 2.38, "density_g_per_cm3": 12.87, "volume_Å3_per_atom": 16.16, "magnetic_order": "none", "formation_energy_with_spin_orbit_eV_per_atom": -0.051, "band_gap_with_spin_orbit_eV": 0.0, "states_at_fermi_level_with_spin_orbit_per_eV_per_atom": 0.87, "dimensions_of_bonding": 3, "is_polar": false, "nearest_neighbours_Å": {"V–V": 2.48, "Ta–Ta": 2.57}, "neighbours": {"Ta1": "9 Ta (3 at 2.87 and 6 at 3.14 Å) and 6 V at 3.01 Å", "Ta2": "8 Ta (1 at 2.57, 1 at 2.72 and 6 at 3.14 Å) and 6 V at 2.83 Å", "V": "4 V at 2.48 Å and 8 Ta (4 at 2.83 and 4 at 3.01 Å) [icosahedron]"}, "lowest_mixture_of_other_formulas": [{"formula": "TaV2", "space_group": "P6_3/mmc", "share_of_atoms": 0.643, "formation_energy_eV_per_atom": -0.136, "structure_is_by_analogy": true}, {"formula": "Ta", "space_group": "P-42_1m", "share_of_atoms": 0.357, "formation_energy_eV_per_atom": -0.01, "lies_below_the_elements_reference": true, "structure_is_from": "the Materials Project"}], "energy_above_that_mixture_meV_per_atom": 48}, "notes_on_the_results": {"notes": ["The TaV₂ in the mixture lies 15 meV per atom below a measured form, which is in space group Fd-3m (COD 1527465).", "No lower state came from starting with parallel or opposed spins."]}, "run_times": {"relaxation_and_ground_state": ["r²SCAN single point, 16 runs: from 3 s (7 atoms, 7×7×7 k-mesh, light settings) to 39 s (7 atoms, 7×7×7 k-mesh, spin-polarised, light settings) on 4 vCPUs, summing to 3.9 min.", "r²SCAN single point, 3 runs (14 atoms, spin-polarised, light settings): from 9 s (196 k-points) to 13 s (168 k-points) on 16 vCPUs (AMD EPYC), summing to 34 s.", "r²SCAN relaxation (7 atoms, 448 k-points, 5 steps): 5 s on 16 vCPUs (Intel Xeon).", "r²SCAN single point with band energies (7 atoms, 8×8×8 k-mesh, bands at 171 k-points): 3 s on one H100 GPU.", "r²SCAN single point with density of states (7 atoms, 6×6×6 k-mesh, 12×12×12 k-mesh for the density of states): 24 s on 4 vCPUs (AMD EPYC 7R13).", "r²SCAN+SOC single point with density of states (7 atoms, 6×6×6 k-mesh, 12×12×12 k-mesh for the density of states): 7 s on 16 vCPUs (AMD EPYC).", "Together these used 29 vCPU-minutes and 3 s of an H100."]}}